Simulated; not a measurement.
{"formula": "Ti2TaB", "space_group": "Cmcm", "property": "optical response and colour of a metal", "method": {"name": "r²SCAN", "program": "dft", "known_error": "In our tests on 21 metals, its reflectance near 633 nm missed the measured one by 4 percentage points in the median, but by 19 to 28 in copper, TiN and AuAl₂, and in an earlier test by 38 in VN."}, "notes": ["The spectrum is that of independent particles, without local fields or spin–orbit coupling. The free electrons' damping isn't calculated, but taken as 0.1 eV. The transitions between bands are smeared by 0.1 eV, and their lifetimes, which would smooth peaks and dips, are left out.", "A reflectance is a flat surface's at normal incidence, and the colour is that of its mirror reflection in daylight. They and ε are means over polarisations. The film is free-standing and has that mean ε, and the sunlight is AM1.5G. The sphere is far smaller than the wavelength, and a value for a range is a mean over photon energy.", "The lowest plasmon is taken as the first energy at which ε₁ rises through zero with an ε₂ under 2, or under 5 if that zero is sharp. The strongest peak of energy loss can lie far higher. Over 8 eV ε₁ often grazes zero, so the plasmon can be many eV wide, and another zero could have counted. Its energy hasn't been tested against measurement."], "values": {"unscreened_plasma_energy_of_free_electrons_eV": 3.17, "least_unscreened_plasma_energy_over_polarisations_eV": 2.16, "polarisation_of_plasmon_and_onset": "along a", "lowest_plasmon_eV": 20.12, "interband_onset_eV": null, "reflectance_percent": {"450 nm": 49, "550 nm": 56, "633 nm": 57, "650 nm": 57}, "permittivity_at_633_nm": {"ε1": 3.2, "ε2": 27}, "interband_ε2": {"0.5 eV": 44, "0.75 eV": 40, "1 eV": 40, "1.25 eV": 35, "1.5 eV": 29, "2 eV": 27, "3 eV": 17, "5 eV": 11}, "colour_CIELAB": {"L*": 80, "a*": 0, "b*": 6, "C*": 6}, "sunlight_absorbed_by_an_opaque_piece_percent": 43, "daylight_through_a_10_nm_film_percent": 20, "width_of_hyperbolic_range_eV": 0.0, "absorption_of_a_small_sphere_in_water_um2_per_um3": {"400 to 700 nm": 13, "700 to 1350 nm": 4.2}, "mean_interband_ε2_from_800_to_2500_nm": 38}, "structure": {"cell": {"a": 3.23, "b": 9.506, "c": 7.388}, "sites": [["Ti", "8f", 0, 0.1425, 0.0532], ["Ta", "4c", 0, 0.4265, 0.25], ["B", "4c", 0, 0.7395, 0.25]], "relaxed_in": "r²SCAN", "starting_structure": "a calculated one from the Alexandria database"}, "ground_state": {"method": "r²SCAN", "program": "dft", "energy_above_hull_meV_per_atom": 90, "magnetic_order": "none"}, "notes_on_the_results": {"notes": ["The free electrons' plasma energy is 3.17 eV (4.1 along a, 2.2 along b and 2.9 along c). The plasmon is given for light polarised along a, where the crystal conducts best. That polarisation's ε₁ first rises through zero at 1.00 eV, but with an ε₂ of 35 that is too damped to count as a plasmon. The lowest zero that is sharp, or has little loss, is the plasmon at 20.12 eV.", "For light polarised along a, the ε₂ of the transitions between bands is already over 1 at 0.3 eV, the lowest energy that is looked at, so no onset is given. A clear window, in which it stays under 1 just above the plasmon, is looked for only where the plasmon lies under 5 eV.", "At 633 nm, by axis, ε is −0.96 + 26i along a, 5.3 + 33i along b and 5.2 + 23i along c. Depending on the polarisation, it reflects 59% along a, 59% along b and 53% along c, a contrast of 7 points by the unrounded values.", "The absorption of a small sphere of it in water has no strong, clear peak between 0.5 and 5 eV, but rises to 47 μm² per μm³ by 5 eV. The sphere's plasmon needs ε₁ near −3.5 and a small ε₂.", "From 2.85 eV to 3.76 eV, ε₁ is negative for one polarisation and positive for another, and that is the widest of several such stretches. But to count as hyperbolic it has to be larger in size than ε₂ in both, and no such range is 0.05 eV wide. Within that stretch it comes nearest at 3.01 eV, where ε is 2.2 + 15i along a, −2.4 + 17i along b and 1.5 + 17i along c."]}, "run_times": {"this_property": ["r²SCAN single point with independent-particle optics (8 atoms, 600 k-points, 300-point k-mesh for the optics, 108 bands, k·p interpolation between the k-points): 1.8 min on 4 vCPUs (Intel Xeon)."]}}